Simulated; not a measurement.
{"formula": "C3H7ClOSn", "space_group": "P2_1/c", "property": "effective masses", "method": {"name": "r²SCAN+rVV10 without spin–orbit coupling or phonons, as the bare bands' conductivity masses, averaged over each edge's carriers at 300 K", "program": "The DFT code and BoltzTraP2 26.3.1"}, "notes": ["A carrier's mass is the harmonic mean over directions.", "The distance to the next band is the least at one k-point, among the states within 0.1 eV of the edge.", "Spin–orbit coupling on its heavy atoms can change the masses markedly.", "Values are capped at 50 mₑ. A heavier mass is only rough, and the interpolation's noise can make it far too light.", "Coordinates of k are in the reciprocal axes of the conventional cell.", "The remaining notes are on the crystal's structure and ground state.", "In a crystal of molecules, the gap in r²SCAN+rVV10 was typically 35 to 45% narrower than by G₀W₀ in our tests."], "caution": "Some of these results are doubtful; see the notes after them.", "structure": {"cell": {"a": 8.994, "b": 10.096, "c": 6.545, "beta": 105.2}, "sites": [["Sn", "4e", 0.0273, 0.1063, 0.3011], ["H", "4e", 0.2879, 0.0773, 0.8975], ["H", "4e", 0.303, 0.2463, 0.6279], ["H", "4e", 0.3237, 0.6598, 0.3357], ["H", "4e", 0.3652, 0.6226, 0.0914], ["H", "4e", 0.3689, 0.1227, 0.4774], ["H", "4e", 0.4826, 0.1671, 0.7307], ["H", "4e", 0.4941, 0.5725, 0.3336], ["C", "4e", 0.2885, 0.0455, 0.7378], ["C", "4e", 0.3642, 0.152, 0.6366], ["C", "4e", 0.3727, 0.5856, 0.2506], ["O", "4e", 0.1295, 0.03, 0.6212], ["Cl", "4e", 0.1753, 0.5742, 0.6635]], "relaxed_in": "r²SCAN+rVV10", "starting_structure": "a measured one from the Crystallography Open Database"}, "values": {"electron_mass_mₑ": 1.5, "electron_masses_by_direction_mₑ": {"along c": 0.84, "along b": 1.2, "normal to the bc plane": "over 50"}, "electron_density_of_states_mass_mₑ": 2.6, "effective_density_of_conduction_states_at_300_K_per_cm3": 1e+20, "conduction_bottom_at": "Γ", "distance_to_the_next_conduction_band_eV": 0.19, "hole_mass_mₑ": 4.8, "hole_masses_by_direction_mₑ": {"at 2° from c": 2.6, "along b": 7.7, "at 2° from the normal to the bc plane": 9.1}, "hole_density_of_states_mass_mₑ": 4.5, "effective_density_of_valence_states_at_300_K_per_cm3": 2.4e+20, "valence_top_at": "zone-boundary point k = (0.5, 0, 0)", "distance_to_the_next_valence_band_eV": 0.0}, "ground_state": {"method": "r²SCAN+rVV10", "program": "dft", "energy_above_hull_meV_per_atom": 80, "magnetic_order": "none"}, "notes_on_the_results": {"notes": ["Electrons, whose edge lies at Γ: 0.84 mₑ along c, 1.23 along b and 130 normal to the bc plane, with a harmonic mean of 1.49. Their density-of-states mass, with all bands and valleys, is 2.59 mₑ. At the edge's own wavevector, the next band lies 0.39 eV higher. Among the states within 0.1 eV of the edge, that vertical distance falls to about 0.19 eV."], "on_the_method": {"known_error": "We have no test on crystals of molecules or on bands as narrow as its holes', whose masses depend strongly on the functional, and whose real carriers often hop as small polarons."}}, "run_times": {"this_property": ["r²SCAN+rVV10 single point with band energies, 6 runs (52 atoms, 20 k-points): from 7 s (bands at 1 k-point) to 52 s (bands at 320 k-points) on 16 vCPUs (Intel Xeon), summing to 3.3 min.", "BoltzTraP2, band interpolation and Boltzmann transport (52 atoms, 5 bands, 482 irreducible k-points): 3 s on 4 vCPUs (Intel Xeon).", "Together these used 52 vCPU-minutes."]}}